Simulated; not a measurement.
{"formula": "BaAg3Sb2", "space_group": "P-3m1", "property": "Mössbauer parameters", "of": {"nucleus": "121Sb"}, "method": {"name": "r²SCAN+rVV10", "program": "dft", "known_error": "In our tests its isomer shifts missed 16 measured ones by 0.5 mm/s on average, and its quadrupole couplings missed 83 measured ones of various elements, three of them Sb's, by 10% in the median."}, "notes": ["The parameters are for atoms at rest. Velocities are for the γ ray of 37.13 keV. The coupling is eQVzz, for the ground level's tabulated quadrupole moment Q of −543 mb (Stone, IAEA, INDC(NDS)-0833, 2021).", "The isomer shift is against InSb, from the density at the nucleus by a straight line that is fitted to the measured shifts of 16 sites. In our tests that line put InSb itself at +0.47 mm/s, and not at zero. How well it ranks similar crystals hasn't been tested.", "Spin–orbit coupling is left out, which can move the gradients at and beside Sb. In our tests it moved some heavy elements' by next to nothing, and Bi's in Bi₂Se₃ by over half."], "structure": {"cell": {"a": 4.669, "c": 8.125}, "sites": [["Ba", "1a", 0, 0, 0], ["Ag", "1b", 0, 0, 0.5], ["Ag", "2d", "1/3", "2/3", 0.3672], ["Sb", "2d", "1/3", "2/3", 0.7329]], "relaxed_in": "r²SCAN+rVV10", "starting_structure": "a calculated one from the Open Quantum Materials Database"}, "values": {"sites": {"Sb": {"isomer_shift_mm_per_s": 0.24, "quadrupole_coupling_mm_per_s": 2.02, "Vzz_1e21_V_per_m2": -4.61, "asymmetry": 0, "Vzz_axis": "along c (towards a neighbouring Ag)"}}}, "ground_state": {"method": "r²SCAN+rVV10", "program": "dft", "energy_above_hull_meV_per_atom": 89, "magnetic_order": "none"}, "notes_on_the_results": {"notes": ["By Löwdin's projections, Sb's valence shell holds 1.64 s and 3.95 p electrons, of which the p orbital along the axis of Vzz holds 1.35 electrons, and the two across it 1.30 each on average. These counts move charge from anions to cations, so they compare only between sites with like neighbours, and to about 0.03 electron. In our tests an imbalance of under 0.2 electron followed the gradient poorly. In a few test crystals an s electron was worth about −19 mm/s of shift, and a p electron +1.", "The remaining notes are on the crystal's structure and ground state.", "Another structure of this formula, one from Alexandria in space group C2/m, lies 61 meV per atom below the crystal."]}, "run_times": {"this_property": ["r²SCAN+rVV10 single point with electric field gradients, 2 runs (6 atoms): 14 s (3,000 k-points) and 17 s (1,536 k-points) on 16 vCPUs (Intel Xeon).", "r²SCAN+rVV10 single point (6 atoms, 648 k-points): 45 s on 4 vCPUs (Intel Xeon).", "Together these used 11 vCPU-minutes."]}}